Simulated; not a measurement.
{"formula": "KCrP2O7", "space_group": "P2_1/c", "property": "orbital make-up of the electronic states", "method": {"name": "r²SCAN+U (U = 1 eV on Cr), with Löwdin's projections of the states", "program": "our DFT code", "known_error": "In our tests on eleven compounds of Cr to Ni, VASP's U, which acts on other orbitals than our DFT code's, gave the d states 1 to 9 points more of the valence edge, in one made the lowest empty state another band's, and moved the d states' centre up by up to 0.4 eV and the anion's p down by up to 0.6 in the five where those were compared, while another choice of orbitals often changes a share by 10 to 60% of itself."}, "notes": ["Our DFT code projects the states on free atoms' orbitals, made orthogonal by Löwdin's method, and our own script averages over energy, so counts and shares are approximate.", "A shell's centre is the mean energy of the middle 80% of its filled states, over all its element's atoms, and its marks are the means around their 10% and 90% points. Its count includes its share of the bonds, so a formally empty shell has one too.", "What a shell has below the lowest energy that is counted, as in the 2s bands of N, O and F, is left out, so its count can be short.", "Energies are from the valence-band top, and states are counted down to −12 eV, or −17 for K 3p. A shell may have gaps between its marks, so its centre is a mean and needn't be a level. Weight in a distant band can pull a mark far out, and the centre too.", "The U lowers the filled states of the shell that it acts on and raises the empty ones, so these figures depend on its size.", "The shares of the highest filled and the lowest empty state are means over any states that are degenerate with them. Those within 0.3 eV can differ, since a flatter band nearby can outweigh that state.", "The rest of the states lies in shells that aren't named, such as most elements' outer s, or in no orbital, as between the atoms. Most metals' empty p shells aren't projected on, so their neighbours' counts and shares take in part of that weight.", "The remaining notes are on the crystal's structure and ground state.", "In our tests on oxides, the gap in r²SCAN with a U missed measured ones by 0.5 eV on average, and was about as often too wide as too narrow.", "r²SCAN+U can choose the wrong magnetic order, or give one to a crystal that really has none."], "structure": {"cell": {"a": 7.34, "b": 9.929, "c": 8.191, "beta": 106.89}, "sites": [["K", "4e", 0.1761, 0.1774, 0.0546], ["Cr", "4e", 0.2351, 0.6002, 0.2621], ["P", "4e", 0.1322, 0.5973, 0.8321], ["P", "4e", 0.4413, 0.637, 0.6934], ["O", "4e", 0.0027, 0.5047, 0.2792], ["O", "4e", 0.0812, 0.7364, 0.7525], ["O", "4e", 0.1394, 0.5934, 0.0158], ["O", "4e", 0.3181, 0.6054, 0.515], ["O", "4e", 0.3404, 0.5595, 0.8182], ["O", "4e", 0.3585, 0.0803, 0.7641], ["O", "4e", 0.4523, 0.7144, 0.2444]], "relaxed_in": "r²SCAN+U (U = 1 eV on Cr)", "starting_structure": "a calculated one from the Materials Project"}, "values": {"filled_shells": {"K 3p": {"electrons_per_atom": 6.0, "centre_eV": -11.6, "lower_mark_eV": -11.7, "upper_mark_eV": -11.6}, "Cr 3d": {"electrons_per_atom": 4.0, "centre_eV": -2.14, "lower_mark_eV": -6.0, "upper_mark_eV": -0.1}, "P 3p": {"electrons_per_atom": 1.1, "centre_eV": -5.84, "lower_mark_eV": -8.9, "upper_mark_eV": -2.7}, "O 2p": {"electrons_per_atom": 5.0, "centre_eV": -3.53, "lower_mark_eV": -7.2, "upper_mark_eV": -1.1}}, "shares_within_0.3_eV_of_the_valence_band_top_percent": {"Cr 3d": 51, "O 2p": 45, "P 3p": 1, "the rest": 3}, "shares_within_0.3_eV_of_the_conduction_band_bottom_percent": {"Cr 3d": 70, "O 2p": 15, "P 3p": 2, "the rest": 13}, "shares_of_the_highest_filled_state_percent": {"Cr 3d": 48, "O 2p": 48, "P 3p": 1, "the rest": 3}, "shares_of_the_lowest_empty_state_percent": {"Cr 3d": 70, "O 2p": 15, "P 3p": 1, "the rest": 13}}, "ground_state": {"method": "r²SCAN+U", "program": "our DFT code", "energy_above_hull_meV_per_atom": 0, "magnetic_order": "antiferromagnetic"}, "notes_on_the_results": {"notes": ["The highest energy at which K 3p holds most of the states is −11.53 eV, and the next band begins 1.10 eV above that."]}, "run_times": {"this_property": ["Our DFT code, r²SCAN+U single point with density of states (88 atoms, 36 k-points, 168-point k-mesh for the density of states, spin-polarised): 8.3 min on 16 vCPUs (AMD EPYC)."]}}